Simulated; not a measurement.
{"formula": "La4AsP3", "space_group": "Cmmm", "property": "orbital make-up of the electronic states", "method": {"name": "r²SCAN+rVV10, with Löwdin's projections of the states", "program": "our DFT code", "known_error": "In our tests on 61 crystals, our DFT code and VASP agreed within 0.05 eV on a centre and 1 point on a share nine times in ten, but another choice of orbitals often changes a share by 10 to 60% of itself, and typically moves a centre by 0.1 eV, or by 0.3 for an early metal's d and 0.7 for a metal's p."}, "notes": ["Our DFT code projects the states on free atoms' orbitals, made orthogonal by Löwdin's method, and our own script averages over energy, so counts and shares are approximate.", "A shell's centre is the mean energy of the middle 80% of its filled states, over all its element's atoms, and its marks are the means around their 10% and 90% points. Its count includes its share of the bonds, so a formally empty shell has one too.", "Energies are from the Fermi level, and states are counted down to −12 eV, or −17 for La 5d, As 4s, As 4p and P 3p. A shell may have gaps between its marks, so its centre is a mean and needn't be a level. Weight in a distant band can pull a mark far out, and the centre too.", "Densities of states are of both spins, and are converged to about 5%, except beside narrow peaks and in dips. Those at the Fermi level are averaged over about 0.1 eV, so beside a steep edge they take in its tail.", "The rest of the states lies in shells that aren't named, such as most elements' outer s, or in no orbital, as between the atoms. Most metals' empty p shells aren't projected on, so their neighbours' counts and shares take in part of that weight.", "The d shell of La is wide enough to take in part of the neighbours' states, so its weight in the filled states and at the Fermi level can be too high.", "The f shell of La is empty in the free atom, so its count is mixed in from other states, and its weight in the filled states and at the Fermi level depends much on the projection."], "caution": "The crystal's structure or ground state is in some doubt; see the notes after the results.", "values": {"filled_shells": {"La 5d": {"electrons_per_atom": 1.9, "centre_eV": null, "lower_mark_eV": null, "upper_mark_eV": -0.9}, "La 4f": {"electrons_per_atom": 0.2, "centre_eV": -1.14, "lower_mark_eV": -4.3, "upper_mark_eV": -0.4}, "As 4s": {"electrons_per_atom": 1.6, "centre_eV": -9.46, "lower_mark_eV": -10.6, "upper_mark_eV": -8.9}, "As 4p": {"electrons_per_atom": 3.9, "centre_eV": -1.46, "lower_mark_eV": -3.5, "upper_mark_eV": -0.7}, "P 3p": {"electrons_per_atom": 4.0, "centre_eV": -1.53, "lower_mark_eV": -3.2, "upper_mark_eV": -0.7}}, "states_at_the_fermi_level_per_eV_per_atom": 0.017, "mean_states_per_eV_per_atom_in_ranges_from_the_fermi_level": {"−1.5 to 0 eV": 1.06, "−0.3 to 0 eV": 0.061, "0 to 0.3 eV": 0.026, "0 to 1.5 eV": 0.19}, "shares_at_the_fermi_level_percent": {"P 3p": 40, "La 5d": 28, "As 4p": 17, "La 4f": 13, "the rest": 2}, "states_at_the_fermi_level_per_eV_per_atom_of_its_element": {"La 5d": 0.01, "La 4f": 0.004, "As 4s": 0.0, "As 4p": 0.024, "P 3p": 0.018}}, "structure": {"cell": {"a": 8.602, "b": 12.162, "c": 4.3}, "sites": [["La", "4g", 0.2466, 0, 0], ["La", "4j", 0, 0.2483, 0.5], ["As", "2c", 0.5, 0, 0.5], ["P", "2d", 0, 0, 0.5], ["P", "4e", 0.25, 0.25, 0]], "relaxed_in": "r²SCAN+rVV10", "starting_structure": "a calculated one from the Alexandria database"}, "ground_state": {"method": "r²SCAN+rVV10", "program": "our DFT code", "energy_above_hull_meV_per_atom": 3, "magnetic_order": "none"}, "notes_on_the_results": {"notes": ["Part of La 5d lies far down, among the s bands, which pull its lower mark down to −8.6 eV, and can pull its centre too, which comes out at −2.26 eV, so neither is given as a value.", "Within 1.5 eV of the Fermi level the density of states, per eV and atom and averaged over about 0.1 eV, is highest (2.49) at −1.25 eV. It stays above half of that from −1.83 to −0.93 eV, which reaches beyond those 1.5 eV. Within 1.5 eV of the Fermi level it is lowest (0.009) at +0.05 eV.", "The remaining notes are on the crystal's structure and ground state.", "The ground state's bands, in r²SCAN+rVV10, touch or overlap only slightly, and that functional can close a real gap."]}, "run_times": {"this_property": ["Our DFT code, r²SCAN+rVV10 single point with density of states (8 atoms, 200 k-points, 1,500-point k-mesh for the density of states): 32 s on 16 vCPUs (AMD EPYC)."]}}